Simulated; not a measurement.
{"material": "amorphous Si₀.₆Y₀.₄O₁.₈ on monolayer MoSe₂", "family": "amorphous insulators on monolayer channels", "design": {"channel": "MoSe2", "host": "Si", "guest": "Y", "share": 0.4, "nitrogen": 0}, "what": "one periodic stack of amorphous Si₀.₆Y₀.₄O₁.₈ and monolayer MoSe₂, with two interfaces", "formula": "Mo12Y18H8O85Se24Si27", "method": "A stack is periodic, with one perfect trigonal prismatic sheet of 12 formula units between the two faces of a film of the insulator. The film was melted and quenched alone by the learned potential PET-MAD, with every mass set to 25 u, and four hydrogens on each face, which extra anions balance (two H₂O in an oxide). Restraints kept it within 21 Å, the anions apart, and each hydrogen on an anion near its face. That potential, with D3's dispersion, laid the sheet on the film and set the stack's height. Then r²SCAN+rVV10 relaxed its atoms for up to about eight steps at Γ, and r²SCAN at one other k-point lined up the sheet and the film's middle by the potentials at their atoms. The insulator's edges are medians over 6 cells of the glass alone, which PET-MAD quenched and r²SCAN relaxed. They are from PBE0 with 1/ε∞ of exact exchange, in one snapshot of PET-MAD's zero-point and 300 K vibrations. The sheet is cut from the 2H crystal, as r²SCAN+rVV10 relaxes that. Its edges are the free sheet's in HSE06, each moved as spin–orbit coupling moves r²SCAN's. The code is our DFT code, but for the crystal, the spin–orbit shifts and the glass's ε∞, which are VASP's.", "check_against_measurements": {"summary": "This method failed its check, against 20 barriers for holes by photoemission on MoS₂ and WS₂ of one or more layers. A change of insulator was 1.31 eV off (root mean square), where 0.5 was allowed and predicting no change gives 1.28. The values were 1.0 eV off, and the worst, one each of TiO₂ and ZnO, 2.5 eV. Three changes of channel on silica were 0.95 eV off, against 0.57. Six conduction edges by internal photoemission were from 0.4 eV too low to 1.4 eV too high. These figures are from before hydrogen was tethered to the anions in the melt. The channel's gap, which the barrier for electrons subtracts, is unchecked, as are the density, the permittivity and the bonds.", "properties": {}}, "caveats": ["The barriers rest on the dipoles of the film's faces, which the potential and the assumed amount of hydrogen set, and the standard errors leave that out. The potential feels no long-range field, and nothing keeps a film unpolarised. So a stack's barriers are for the film's middle, between faces whose own can differ by 2 eV. An insulator that is grown on a sheet may meet it quite differently, and its screening of the sheet's gap isn't included.", "A stack has a gap if r²SCAN gives it over 0.3 eV at its one k-point. The others are averaged in, and the mean is unsound if they are the majority.", "By our own rule, a cell is partly crystallised if its cations' strongest Bragg peak is over half a perfect crystal's. Glassy ones have 0.15 to 0.4 of it, and some lie between.", "The hybrid's gaps of these glasses can miss those of real films by about 2 eV either way. Silica's is 9.9 eV against a measured 8.9 (Afanas'ev and Stesmans, 2000).", "The quick quench leaves defects in some films, such as molecules of water, or silicon with under four anions."], "this_stack": {"electron_barrier_ev": 2.927, "hole_barrier_ev": 2.885, "r2scan_gap_at_one_k_point_ev": 1.99}, "mean_of_all_stacks": {"electron_barrier_ev": 2.46, "hole_barrier_ev": 3.351, "percent_with_a_gap": 100.0}, "partly_crystallised": false, "strongest_bragg_peak_of_the_cations": 0.206, "closest_pair_across_without_hydrogen": {"atoms": "Se–O", "angstrom": 2.96}, "hydrogens_on_no_anion": 0, "quench_ps": 15.0, "structure_from_learned_potential": {"lattice_angstrom": [[11.46, 0.0, 0.0], [-5.73, 9.924, 0.0], [0.0, 0.0, 26.488]], "sites_fractional": [["Mo", 0.1611, 0.6717, 0.0659], ["Se", 0.8276, 0.3389, 0.0028], ["Se", 0.8278, 0.3392, 0.1278], ["Mo", 0.329, 0.0073, 0.0662], ["Se", 0.9956, 0.6726, 0.0029], ["Se", 0.9944, 0.6731, 0.1281], ["Mo", 0.1612, 0.1768, 0.0651], ["Se", 0.8283, 0.8395, 0.0025], ["Se", 0.8279, 0.8395, 0.1277], ["Mo", 0.3286, 0.5063, 0.0655], ["Se", 0.9939, 0.1738, 0.0024], ["Se", 0.9936, 0.1728, 0.1279], ["Mo", 0.4966, 0.8391, 0.0658], ["Se", 0.1615, 0.5065, 0.0031], ["Se", 0.1611, 0.505, 0.1281], ["Mo", 0.4945, 0.3395, 0.0654], ["Se", 0.1619, 0.009, 0.0045], ["Se", 0.1594, 0.0088, 0.1262], ["Mo", 0.662, 0.6725, 0.065], ["Se", 0.3292, 0.3412, 0.0025], ["Se", 0.3284, 0.3404, 0.128], ["Mo", 0.8284, 0.0065, 0.0651], ["Se", 0.4951, 0.6731, 0.0029], ["Se", 0.4963, 0.6721, 0.1277], ["Mo", 0.6612, 0.1727, 0.0655], ["Se", 0.3289, 0.8394, 0.004], ["Se", 0.3295, 0.8386, 0.1281], ["Mo", 0.8283, 0.5058, 0.0653], ["Se", 0.494, 0.1719, 0.0031], ["Se", 0.4952, 0.1738, 0.1282], ["Mo", 0.9935, 0.8387, 0.0652], ["Se", 0.6617, 0.5054, 0.0028], ["Se", 0.6614, 0.506, 0.1276], ["Mo", 0.9942, 0.3391, 0.0654], ["Se", 0.6611, 0.006, 0.0029], ["Se", 0.6624, 0.0064, 0.128], ["O", 0.7046, 0.8944, 0.78], ["O", 0.7482, 0.3403, 0.6352], ["Y", 0.236, 0.6343, 0.7765], ["O", 0.4601, 0.0044, 0.2821], ["Si", 0.8046, 0.7147, 0.5767], ["O", 0.5063, 0.0022, 0.5528], ["O", 0.5328, 0.2106, 0.4206], ["O", 0.2743, 0.0387, 0.7293], ["O", 0.19, 0.8883, 0.9048], ["O", 0.1921, 0.5843, 0.4195], ["O", 0.3989, 0.8465, 0.4183], ["O", 0.0961, 0.289, 0.2503], ["O", 0.3425, 0.1578, 0.477], ["Y", 0.0417, 0.78, 0.7483], ["Si", 0.455, 0.2879, 0.4463], ["Si", 0.2793, 0.3524, 0.7348], ["O", 0.8569, 0.6395, 0.4464], ["O", 0.1636, 0.7828, 0.8157], ["O", 0.3024, 0.4408, 0.4957], ["O", 0.7007, 0.588, 0.5441], ["O", 0.2145, 0.0149, 0.5761], ["O", 0.9278, 0.5846, 0.701], ["O", 0.6837, 0.0412, 0.4838], ["O", 0.8059, 0.137, 0.7348], ["O", 0.5367, 0.3977, 0.4895], ["O", 0.6692, 0.0877, 0.8248], ["O", 0.9717, 0.2353, 0.3391], ["O", 0.4753, 0.7586, 0.5286], ["Y", 0.7987, 0.8729, 0.3258], ["O", 0.2308, 0.937, 0.2221], ["Si", 0.4508, 0.1304, 0.3013], ["Y", 0.8525, 0.359, 0.7162], ["O", 0.6352, 0.2434, 0.5248], ["Y", 0.3027, 0.9787, 0.43], ["Si", 0.5982, 0.3033, 0.6518], ["O", 0.5452, 0.8523, 0.6223], ["O", 0.3099, 0.8072, 0.5949], ["Y", 0.0942, 0.4234, 0.4717], ["O", 0.9694, 0.311, 0.6642], ["Si", 0.8738, 0.1725, 0.3886], ["O", 0.8734, 0.6255, 0.8007], ["O", 0.4486, 0.7073, 0.255], ["Si", 0.3321, 0.1396, 0.7762], ["O", 0.5888, 0.7959, 0.3422], ["O", 0.427, 0.535, 0.3329], ["O", 0.1128, 0.3749, 0.5587], ["O", 0.7345, 0.8118, 0.5881], ["Si", 0.6628, 0.2787, 0.3808], ["Si", 0.692, 0.0274, 0.7704], ["Y", 0.5295, 0.6012, 0.5075], ["O", 0.5882, 0.2505, 0.3262], ["O", 0.1761, 0.7843, 0.3726], ["Si", 0.6383, 0.789, 0.638], ["Si", 0.7599, 0.8159, 0.7418], ["O", 0.4062, 0.9582, 0.8457], ["Si", 0.4535, 0.6823, 0.314], ["O", 0.9389, 0.5056, 0.8759], ["O", 0.6684, 0.6584, 0.7515], ["O", 0.9604, 0.2347, 0.4386], ["O", 0.0047, 0.0667, 0.6058], ["O", 0.5612, 0.6302, 0.6499], ["Y", 0.9281, 0.3694, 0.5901], ["O", 0.0873, 0.8131, 0.6545], ["Si", 0.4633, 0.4739, 0.6363], ["Si", 0.1625, 0.033, 0.3438], ["O", 0.2402, 0.7637, 0.7206], ["O", 0.4808, 0.1509, 0.6374], ["Si", 0.4549, 0.8449, 0.5717], ["Si", 0.2449, 0.9183, 0.8475], ["O", 0.4049, 0.193, 0.254], ["Y", 0.4288, 0.1931, 0.5577], ["Y", 0.9641, 0.8625, 0.4576], ["O", 0.9365, 0.4426, 0.51], ["O", 0.6216, 0.3514, 0.7097], ["O", 0.1221, 0.7056, 0.2765], ["Y", 0.3282, 0.8085, 0.2535], ["O", 0.751, 0.431, 0.4013], ["O", 0.7321, 0.8699, 0.6855], ["Y", 0.8378, 0.0035, 0.5331], ["O", 0.431, 0.7345, 0.8295], ["O", 0.1294, 0.005, 0.4026], ["Si", 0.2731, 0.7197, 0.3895], ["Y", 0.7639, 0.4599, 0.4922], ["O", 0.3277, 0.7027, 0.3339], ["O", 0.8041, 0.0082, 0.3863], ["Si", 0.1186, 0.0818, 0.5657], ["Si", 0.0252, 0.1755, 0.2946], ["O", 0.4256, 0.3659, 0.401], ["Si", 0.0663, 0.7428, 0.325], ["O", 0.0184, 0.4997, 0.7804], ["O", 0.5342, 0.989, 0.7526], ["Si", 0.6567, 0.1153, 0.5304], ["O", 0.2902, 0.4848, 0.7583], ["O", 0.0726, 0.8901, 0.3122], ["Y", 0.315, 0.9265, 0.6703], ["O", 0.5184, 0.6272, 0.4266], ["O", 0.3648, 0.3926, 0.6811], ["O", 0.9416, 0.8018, 0.5463], ["Si", 0.8115, 0.6172, 0.3862], ["O", 0.9956, 0.5932, 0.6003], ["O", 0.3893, 0.4883, 0.5854], ["Y", 0.612, 0.8662, 0.4298], ["Si", 0.255, 0.3838, 0.5518], ["O", 0.9207, 0.8834, 0.7415], ["O", 0.2401, 0.0499, 0.8251], ["O", 0.0427, 0.0534, 0.5113], ["Si", 0.5212, 0.0594, 0.8061], ["O", 0.145, 0.1501, 0.3183], ["O", 0.9192, 0.6247, 0.3423], ["O", 0.7817, 0.147, 0.5684], ["O", 0.2491, 0.2417, 0.5662], ["O", 0.4877, 0.1776, 0.7938], ["O", 0.7661, 0.3742, 0.7963], ["O", 0.9085, 0.0338, 0.2744], ["O", 0.8608, 0.7863, 0.382], ["O", 0.1529, 0.8484, 0.4804], ["O", 0.6579, 0.5663, 0.3624], ["O", 0.3636, 0.2963, 0.7711], ["O", 0.8275, 0.6725, 0.6324], ["O", 0.1358, 0.2232, 0.7257], ["Si", 0.5073, 0.5241, 0.3821], ["O", 0.7473, 0.2017, 0.3838], ["O", 0.3247, 0.0764, 0.3432], ["Si", 0.9046, 0.5056, 0.8159], ["O", 0.7494, 0.8367, 0.4809], ["Y", 0.9617, 0.1245, 0.6832], ["O", 0.5376, 0.3888, 0.6182], ["Y", 0.6448, 0.4682, 0.774], ["Si", 0.9598, 0.6596, 0.6474], ["Y", 0.1299, 0.7932, 0.5573], ["H", 0.3785, 0.2582, 0.2628], ["H", 0.144, 0.3803, 0.2624], ["H", 0.2846, 0.0351, 0.226], ["H", 0.1502, 0.9077, 0.2423], ["H", 0.9635, 0.5887, 0.893], ["H", 0.5184, 0.7584, 0.8152], ["H", 0.4422, 0.8159, 0.8457], ["H", 0.2037, 0.9632, 0.9256]]}, "structure_after_r2scan": {"lattice_angstrom": [[11.46, 0.0, 0.0], [-5.73, 9.924, 0.0], [0.0, 0.0, 26.488]], "sites_fractional": [["Mo", 0.2184, 0.7348, 0.0731], ["Se", 0.8852, 0.401, 0.0098], ["Se", 0.8848, 0.401, 0.1357], ["Mo", 0.3864, 0.0696, 0.0729], ["Se", 0.0516, 0.7334, 0.0102], ["Se", 0.0499, 0.7335, 0.1349], ["Mo", 0.2188, 0.2379, 0.0718], ["Se", 0.8862, 0.9018, 0.0096], ["Se", 0.8861, 0.9019, 0.1353], ["Mo", 0.3864, 0.5698, 0.0728], ["Se", 0.0513, 0.2363, 0.0094], ["Se", 0.0521, 0.2349, 0.1353], ["Mo", 0.5538, 0.9019, 0.0726], ["Se", 0.2186, 0.5689, 0.0103], ["Se", 0.2192, 0.5685, 0.1361], ["Mo", 0.5516, 0.4015, 0.0725], ["Se", 0.2199, 0.0699, 0.0101], ["Se", 0.2189, 0.0731, 0.1341], ["Mo", 0.7193, 0.7352, 0.0723], ["Se", 0.3865, 0.4041, 0.0095], ["Se", 0.3852, 0.4025, 0.1354], ["Mo", 0.8862, 0.0688, 0.0724], ["Se", 0.5527, 0.7356, 0.0096], ["Se", 0.5543, 0.7357, 0.1353], ["Mo", 0.7187, 0.2349, 0.0726], ["Se", 0.3858, 0.9016, 0.0104], ["Se", 0.3876, 0.9017, 0.1354], ["Mo", 0.8846, 0.567, 0.0725], ["Se", 0.5522, 0.2349, 0.0099], ["Se", 0.5529, 0.2361, 0.1355], ["Mo", 0.0524, 0.9018, 0.0725], ["Se", 0.7185, 0.5677, 0.0097], ["Se", 0.7184, 0.5683, 0.1353], ["Mo", 0.0516, 0.4017, 0.0729], ["Se", 0.7193, 0.0686, 0.0097], ["Se", 0.7202, 0.0687, 0.1354], ["O", 0.6904, 0.8824, 0.7762], ["O", 0.7297, 0.3234, 0.6334], ["Y", 0.2235, 0.6258, 0.7736], ["O", 0.444, 0.9734, 0.2809], ["Si", 0.7889, 0.7041, 0.5724], ["O", 0.4854, 0.9862, 0.5497], ["O", 0.5238, 0.1919, 0.4199], ["O", 0.2586, 0.0267, 0.7267], ["O", 0.1814, 0.887, 0.9046], ["O", 0.1718, 0.5563, 0.417], ["O", 0.3777, 0.8184, 0.4162], ["O", 0.0887, 0.2938, 0.2619], ["O", 0.3298, 0.1357, 0.4746], ["Y", 0.0255, 0.7664, 0.7462], ["Si", 0.4424, 0.2667, 0.4444], ["Si", 0.2636, 0.3401, 0.7325], ["O", 0.839, 0.6225, 0.4428], ["O", 0.148, 0.7727, 0.8154], ["O", 0.2789, 0.4166, 0.4944], ["O", 0.6815, 0.5763, 0.5403], ["O", 0.2015, 0.9917, 0.576], ["O", 0.9041, 0.5689, 0.6987], ["O", 0.6547, 0.0246, 0.4782], ["O", 0.7908, 0.1252, 0.7318], ["O", 0.5183, 0.3777, 0.4881], ["O", 0.655, 0.0761, 0.8216], ["O", 0.9805, 0.2209, 0.3532], ["O", 0.459, 0.7429, 0.5247], ["Y", 0.7788, 0.8572, 0.3232], ["O", 0.2105, 0.9138, 0.2233], ["Si", 0.44, 0.1024, 0.2999], ["Y", 0.8381, 0.3461, 0.7139], ["O", 0.6204, 0.2301, 0.5234], ["Y", 0.289, 0.9553, 0.4287], ["Si", 0.5806, 0.2888, 0.65], ["O", 0.5344, 0.8425, 0.6178], ["O", 0.2941, 0.7866, 0.5926], ["Y", 0.0722, 0.3975, 0.4695], ["O", 0.9526, 0.297, 0.661], ["Si", 0.858, 0.1471, 0.3942], ["O", 0.8582, 0.6153, 0.7982], ["O", 0.4311, 0.6819, 0.2535], ["Si", 0.3174, 0.1275, 0.7736], ["O", 0.5674, 0.7721, 0.3418], ["O", 0.4057, 0.5114, 0.3327], ["O", 0.0843, 0.338, 0.5556], ["O", 0.726, 0.8055, 0.5829], ["Si", 0.6527, 0.2617, 0.38], ["Si", 0.6771, 0.0152, 0.7673], ["Y", 0.5021, 0.5746, 0.5069], ["O", 0.5792, 0.2201, 0.3251], ["O", 0.1556, 0.7586, 0.371], ["Si", 0.629, 0.7801, 0.6321], ["Si", 0.7454, 0.8044, 0.7376], ["O", 0.3923, 0.947, 0.8436], ["Si", 0.434, 0.6586, 0.3127], ["O", 0.9254, 0.4982, 0.8734], ["O", 0.6526, 0.6466, 0.7471], ["O", 0.9272, 0.1845, 0.45], ["O", 0.9942, 0.05, 0.6042], ["O", 0.5472, 0.6197, 0.6429], ["Y", 0.9057, 0.3494, 0.5877], ["O", 0.0669, 0.7944, 0.6517], ["Si", 0.448, 0.4612, 0.6335], ["Si", 0.1538, 0.0131, 0.3421], ["O", 0.2219, 0.7542, 0.7184], ["O", 0.4636, 0.1362, 0.6358], ["Si", 0.4394, 0.8293, 0.5685], ["Si", 0.2316, 0.9096, 0.8464], ["O", 0.398, 0.1681, 0.2525], ["Y", 0.4129, 0.1729, 0.5556], ["Y", 0.9507, 0.843, 0.455], ["O", 0.922, 0.4271, 0.5067], ["O", 0.6035, 0.3374, 0.7077], ["O", 0.105, 0.6819, 0.2744], ["Y", 0.309, 0.7814, 0.2496], ["O", 0.7313, 0.4163, 0.3982], ["O", 0.7183, 0.8575, 0.6812], ["Y", 0.8425, 0.0206, 0.5182], ["O", 0.4189, 0.7229, 0.8267], ["O", 0.1174, 0.9837, 0.4005], ["Si", 0.2517, 0.6931, 0.3871], ["Y", 0.7482, 0.4489, 0.4908], ["O", 0.3058, 0.6759, 0.3316], ["O", 0.7771, 0.9867, 0.3841], ["Si", 0.1051, 0.0581, 0.5649], ["Si", 0.0238, 0.1698, 0.3021], ["O", 0.4144, 0.3437, 0.3983], ["Si", 0.0501, 0.7219, 0.3224], ["O", 0.0055, 0.4936, 0.7773], ["O", 0.5186, 0.9751, 0.75], ["Si", 0.6357, 0.0978, 0.5269], ["O", 0.2704, 0.4705, 0.7565], ["O", 0.0625, 0.872, 0.3097], ["Y", 0.2925, 0.9144, 0.666], ["O", 0.5037, 0.6031, 0.4262], ["O", 0.3549, 0.3859, 0.6803], ["O", 0.9274, 0.777, 0.542], ["Si", 0.7942, 0.6006, 0.3826], ["O", 0.9736, 0.5726, 0.5985], ["O", 0.3629, 0.4666, 0.5841], ["Y", 0.5907, 0.8413, 0.4291], ["Si", 0.2315, 0.3563, 0.5503], ["O", 0.9059, 0.8709, 0.7381], ["O", 0.2271, 0.0403, 0.8229], ["O", 0.0381, 0.0318, 0.5092], ["Si", 0.5061, 0.0466, 0.8034], ["O", 0.1434, 0.1352, 0.3173], ["O", 0.9011, 0.6062, 0.3388], ["O", 0.7623, 0.1289, 0.5636], ["O", 0.2358, 0.2195, 0.5644], ["O", 0.473, 0.1649, 0.7907], ["O", 0.7532, 0.3642, 0.7939], ["O", 0.9008, 0.0342, 0.2806], ["O", 0.8446, 0.7704, 0.378], ["O", 0.1392, 0.825, 0.4782], ["O", 0.6411, 0.55, 0.3584], ["O", 0.3464, 0.2832, 0.7689], ["O", 0.808, 0.6578, 0.6282], ["O", 0.1213, 0.2111, 0.7211], ["Si", 0.4915, 0.5026, 0.3802], ["O", 0.7525, 0.202, 0.3864], ["O", 0.3151, 0.0526, 0.342], ["Si", 0.8909, 0.4962, 0.8134], ["O", 0.7489, 0.8377, 0.4761], ["Y", 0.946, 0.1096, 0.6791], ["O", 0.521, 0.3746, 0.6156], ["Y", 0.6337, 0.4599, 0.7709], ["Si", 0.9374, 0.6423, 0.6447], ["Y", 0.1128, 0.7681, 0.5546], ["H", 0.3801, 0.2397, 0.2607], ["H", 0.1327, 0.3825, 0.2765], ["H", 0.2643, 0.0124, 0.2228], ["H", 0.1342, 0.8914, 0.2454], ["H", 0.9633, 0.5856, 0.8889], ["H", 0.5069, 0.7479, 0.8127], ["H", 0.4297, 0.8023, 0.8443], ["H", 0.2032, 0.9652, 0.9249]]}, "definitions": "The barrier for holes is the channel's valence edge less the insulator's, and that for electrons is the insulator's conduction edge less the channel's. By our own rule, the glass's valence edge passes over one filled level for every 20 anions, which in oxides usually puts it 0.2 to 0.7 eV under the highest, and with nitrogen can put it further. Its conduction edge passes over up to as many empty levels that are spread over fewer than ten atoms.", "run_times": ["r²SCAN and HSE06 on the channel in our DFT code, 2 runs (3 to 12 atoms): 10 to 58 s each on 16 vCPUs (AMD EPYC).", "melt, quench and vibrations of the glass with PET-MAD, 6 runs (112 atoms): 1,840 to 2,457 s each on 4 vCPUs (AMD EPYC).", "r²SCAN relaxation of the glass in our DFT code, 6 runs (112 atoms): 93 to 392 s each on 16 vCPUs (AMD EPYC, Intel Xeon).", "levels of the glass in our DFT code, once with HSE06 and twice with dielectric-dependent PBE0, 6 runs (112 atoms): 180 to 493 s each on 16 vCPUs (AMD EPYC, Intel Xeon).", "melt and quench of the film with PET-MAD, 16 runs (138 atoms): 1,823 to 3,095 s each on 4 vCPUs (AMD EPYC).", "relaxation of the sheet on the film with PET-MAD and D3, 16 runs (174 atoms): 323 to 817 s each on 4 vCPUs (AMD EPYC, Intel Xeon).", "r²SCAN+rVV10 relaxation of the stack in our DFT code, 16 runs (174 atoms): 88 to 236 s each on 16 vCPUs (AMD EPYC, Intel Xeon)."]}